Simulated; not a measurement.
{"film": "Ru", "face": "Ru(0001)", "precursor": "Ru(dmbd)(CO)3", "co_reactants": ["H2"], "abbreviations": {"dmbd": "2,3-dimethylbutadiene, C6H10"}, "about": "A calculated cycle of thermal atomic layer deposition (ALD), in growth on one face of the film itself, so it says nothing of nucleation on another material. Its values are calculated, and use a measurement only where they say so. The precursor and the process may never have been tried, and volatility wasn't calculated. * marks an adsorbed species, (g) a gas and (s) a solid. Formulas show which atoms are joined, and no multiple bonds.", "caveat": "In rev-vdW-DF2's tests of this slab with Cl, CO and an adatom, a finer k-mesh than the energies' moved an energy of adsorption by up to 0.01 eV (0.5%), a wider cell (where the site was the same) by 0.01 eV (0.6%), and more held layers by 0.07 eV (3.3%), where the percentages are of those energies' mean size.", "series": ["Thermal ALD on Ru(0001) with H2, in which the metal's precursor changes", "Thermal ALD on Ru(0001) from Ru(dmbd)(CO)3, in which the co-reactant changes", "Thermal ALD from Ru(dmbd)(CO)3 and H2, in which the film or its face changes"], "conditions": "Ru(dmbd)(CO)3 at 10 Pa for 2 s, then H2 at 100 Pa for 10 s, each followed by 5 s in vacuum.", "method": {"slab": "The slab was cut from the crystal at rev-vdW-DF2's lattice (a = 2.711, c = 4.276 Å), and is 6.4 Å thick, with its lowest 50% of atoms held.", "dft": "Plane-wave PAW DFT in our DFT code. Each adsorbed fragment and each step was calculated alone on a slab about 11 to 14 Å wide. Learned potentials proposed poses and paths, and rev-vdW-DF2 gave the structures and the adsorbates' harmonic vibrations. r²SCAN+rVV10, optB88-vdW and RPBE are single points on those. optB88-vdW is close kin to rev-vdW-DF2, so their agreement shows little. RPBE has no dispersion, and can leave a molecule unbound on those structures, which acts as a false barrier to its landing, so its kinetics means little for bulky precursors.", "network": "The steps were listed by rule: the loss of each ligand, the scissions of small fragments, chosen transfers of H and of ligands, and the ways to volatile products. A step outside that list may be faster. A metal complex or silane that any of our cycles doses is taken only in the pose in which it lands, even where a step makes it on the face. Some have a form that is lower by 0.2 to about 2 eV, so such a step can be far too slow. A larger ligand breaks down only by the one or two routes that a rough search with the learned potential PET-MAD found easiest, and takes H in one order. That choice matters: for one Ru precursor, adding other cycles' carbon fragments cut the growth 7 to 600 times, and the precursor's own deposition thousands of times.", "rates": "Harmonic transition-state theory, on the adsorbates' own modes less a saddle's lowest, with those under 50 cm⁻¹ raised to that, and ideal gases with their full entropy. There's no tunnelling, and equivalent paths count once. Diffusion and a molecule's landing in its adsorbed state are assumed to have no barrier. An atom joins or leaves a solid, with no barrier, as a bare adatom. On a flat face a lone one usually lies well above the solid, so the last ligand may leave more easily at a real step or island. A metal atom can also do so with one of the face's O, as at a kink, and in a further run with one halogen. Either can give etching, which may or may not be real. Where DFT's layers of a compound film's own elements, or of Al or Zn, gather into islands, atoms also pass straight between those and the solids, which can speed etching as well as growth, though a step's values are a lone adatom's. Other atoms first have to leave theirs.", "simulation": "Our own mean-field rate equations, with 15 sites a nm² and nothing fitted to measurements, ran from the clean face for up to 100 cycles. Residues can go on building up for thousands, so even a growth that isn't marked as still changing may later fall, or stop. By-products never return, one with a metal, Si or B but no C or H leaves no faster than its vapour pressure in that functional allows (where it isn't also a reactant, and the calculated solids and 100 Pa of O2 can make it up; RPBE's is often many powers of ten above the others', and can give false etching), and the face keeps its structure. In a cycle, residues stay on top and block the face, and a solid that their chemical potentials favour is only noted. The precursor was also run by itself, on the steps that all its cycles on this face share, and once more with its metal's carbides, nitrides, oxides and phosphides free to grow and one atomic layer of the film within reach. Any carbon of its own can also become graphite, with no barrier, in a third such run, and in no other. In those three its own O, and its N except on a nitride, are crowded as its other fragments are. No other solid has a surface of its own, so the model can miss the growth of an oxide that ends a real window. The cycles ended sooner only where they repeated exactly, or were very slow to integrate. Any others are marked as still changing if their deposit varied by over 5% plus 0.005 atoms a nm² in the last 30, unless they swing. A swing's mean can depend on the time steps. Bare foreign adatoms that are under 1e-20 a site name no solid, unless the face also holds islands of them, or bare carbon chains.", "crowding": "A fragment's binding weakens as in DFT's layers of it, or of one with the same two or more atoms other than H, and steeply beyond the densest, which a small cell can make too sharp for a large ligand. Any other, and NH3, is raised by the layer's spreading pressure times its van der Waals footprint, and if it's volatile by at most its binding. Any attraction in DFT's layers is left out, unless single atoms gather into islands. A gas with a calculated vapour pressure counts as volatile above 1e-4 Pa, a sharp switch that can itself start or stop the growth. Only this cycle's own layers lend their curves, so another cycle on this face may crowd the same fragment differently. A molecule that may lie on top of the layer takes almost no room, so one that evaporates slowly can pile up past a layer. A metal complex's saddle is raised as its reactants are, and any other by the mean of its two sides. There are no hydrogen bonds between unlike species, so NH3 and H2O are hindered too much. In 5678 of our rev-vdW-DF2 calculations of a fragment or a saddle in a layer of another, made after this rule was chosen, the mean rise was 0.52 eV, and 0.80 eV by this rule, whose mean error was 0.50 eV (77% of the rises' mean size). 40% of those layers were of O, CO, Cl or F, and 75% on pure metals. A full layer can jam, since a step's products need their whole size in it, which can give a false lack of growth. Growth can be very sensitive to those sizes: making one residue 7% smaller cut one cycle's a hundredfold, and giving fragments that differ only in H their own sizes, in place of one, moved some onsets by over 200 K, in several functionals alike. The model also assumes that H crowds only H, that bare metal atoms crowd only each other, that a co-reactant's own O, N, halogen, Si, B, Al or Zn species crowd only each other (but for O beside a halide or oxide precursor), and that all the rest crowd each other. In DFT's layers those groups do crowd each other. The assumption stands in for a real layer's defects and for reactions on top of it, so the groups' amounts can add up to more than a real face holds. One further run has a single group. Where a layer was calculated in two cells, and its lone fragment binds more strongly in the wider one than in the narrower, that gain is left out, as is any smaller repulsion."}, "checks_against_measurements": ["This model missed our pass mark against published processes (70% of each outcome right, and temperatures within 50 K, better than guessing their median and 75% in order). So did an earlier version, whose cases guided its changes. It ran at its own doses, on flat faces, and is fitted to no case, but wasn't built blind to any. Growth counted, self-limited or not, at any temperature that the paper tried, unless one foreign solid stayed favoured. The figures are rev-vdW-DF2's. Its new cases are too few for a pass. Of 6 processes that grew the metal, it grew it in 3, but all of those are just old cases with one more dose. In 6 that grew an oxide or a nitride, it grew no metal, but nothing else either. For 7 precursors, its temperatures of decomposition were a mean 219 K from the published ones (42% of the absolute temperature; +162 K with its sign), or 120 K (23%; +40 K) if their carbon can become graphite, against 85 K for guessing their median. Many of the published ones are only upper bounds, and one is disputed. On the old cases, which are no test of the changes, it grew the metal in 19 of the 24 that did (RPBE in 4, and rev-vdW-DF2 in 2 if every adsorbate crowds every other), and wrongly in 3 of the 11 that didn't. It was off by 78 K (16%; +58 K) in 18 lowest reported temperatures of growth, against 47 K for guessing, and by 267 K (50%; +255 K) in 8 of decomposition, or 126 K (24%; +37 K) with graphite, against 86 K. Temperatures outside 50 to 650 °C count as those ends, and without graphite 9 of the 15 precursors didn't decompose below 650 °C. Most of the processes that grew the metal burn the ligands of Ru, Rh or Ir, and none confirms the model's growth from a chloride, or of a silicide or an aluminide.", "Against the tabulated enthalpies of 26 whole reactions of 12 precursors (halides, carbonyls and RuO₄), for each molecule of precursor, the mean absolute error was 1.57 eV (47% of the mean size) in rev-vdW-DF2, 1.59 (47%) in r²SCAN+rVV10, 1.94 (57%) in optB88-vdW and 1.76 (52%) in RPBE. Every one was too far uphill in every method, so the methods' spread doesn't show this error. VASP repeated three of them in all but RPBE, and was a further 0.05 to 0.36 eV uphill (2% to 13% of the error). In rev-vdW-DF2, 93 differences between them of over 0.3 eV (5.1 on average) were 15% off, and 95% had the right sign. So rev-vdW-DF2 missed our pass mark (0.5 eV and 15%). For 3 that burn two precursors' ligands, the mean absolute error was 5.53 eV (8.9% of the mean size) in rev-vdW-DF2, 4.46 (7.1%) in r²SCAN+rVV10, 5.67 (9.1%) in optB88-vdW and 4.88 (7.8%) in RPBE. So rev-vdW-DF2 missed our pass mark (the same).", "Against 15 barriers of small molecules on Ru, Rh, Ir and NiAl, derived from measurements (three are those of functionals that match molecular beams, one of them RPBE), the mean absolute error was 0.41 eV (46% of the mean size) in rev-vdW-DF2, 0.50 (55%) in r²SCAN+rVV10, 0.35 (39%) in optB88-vdW and 0.16 (18%) in RPBE. On average rev-vdW-DF2 put the 7 from the gas 0.56 eV (77%) too low, the 5 splittings on the surface 0.29 eV (31%) too low and the 3 recombinations 0.28 eV (22%) too high. In rev-vdW-DF2, 29 differences between them of over 0.2 eV (0.87 on average) were 58% off, and 86% had the right sign. So rev-vdW-DF2 missed our pass mark (0.2 eV and 25%, with differences under 50% off and 85% right in sign). RPBE met it. Trends between faces are barely tested. No measured case had a halogen, a precursor or a large ligand, or was on Mo or a silicide.", "Against 9 binding energies of H, O and small molecules on Ru, Rh and Ir, derived from measurements, the mean absolute error was 0.33 eV (29% of the mean size) in rev-vdW-DF2, 0.49 (43%) in r²SCAN+rVV10, 0.33 (29%) in optB88-vdW and 0.29 (25%) in RPBE. In rev-vdW-DF2, all of them were too strong. RPBE's error is mostly that of NH₃ and two alkanes, which it binds too weakly or not at all. In rev-vdW-DF2, 7 differences between them of over 0.2 eV (0.61 on average) were 25% off, and 100% had the right sign. So rev-vdW-DF2 missed our pass mark (0.2 eV and 25%, with differences under 50% off and 85% right in sign). Trends between faces are barely tested. No measured case had a halogen, a precursor or a large ligand, or was on Mo or a compound."], "this_network": {"fragments": 59, "steps": {"with a saddle": 79, "with no saddle on their lowest proposed path": 4, "with an estimated top": 3}, "layers": 11}, "how_steps_are_given": "Each functional's list is the reaction energy and the barrier (electronic, in eV), and log10 of the rate constant per second at 200, 300 and 400 °C. All are for the bare face, and count from reactants that lie apart, so crowding changes them. A rate is the constant times each reactant's coverage, and a landing's is for one site at its dose's pressure. The bonds and the prefactor are rev-vdW-DF2's, and the prefactor goes with the electronic barrier at 300 °C. The lists of fastest steps rank only scissions, chosen transfers and desorption, and not additions or most other reverse steps, which may be faster.", "cycle": {"simulation": "rev-vdW-DF2's at 325 °C", "outcome": "self-limited growth, with solid C favoured", "its last cycle's balance for each Ru atom, to two figures, without traces but with side reactions, which an endless supply of gas can make huge": "Ru(dmbd)(CO)3(g) + 2.7 H2(g) → Ru(s) + 1.9 C2H4(g) + 0.16 C2H2(g) + 3 CO(g) + 1.9 CH4(g)", "route": "One closed route along that cycle's net flows, for one unit of Ru. Others run beside it, so its net reaction needn't be the balance.", "net": {"reaction": "Ru(dmbd)(CO)3(g) + H2(g) → Ru(s) + 3 C2H4(g) + 3 CO(g)", "electronic energy, and free energy at 200, 300 and 400 °C with each gas at 1 bar, in eV": {"rev-vdW-DF2": [4.12, 0.91, 0.29, -0.33], "r²SCAN+rVV10": [4.41, 1.21, 0.58, -0.03], "optB88-vdW": [3.98, 0.77, 0.15, -0.47], "RPBE": [3.24, 0.04, -0.59, -1.21]}, "agreement": "The functionals disagree on the sign at 300 °C, where they differ by up to 1.17 eV, or 291% of its mean size.", "by_other_methods": {"about": "Enthalpy at 298 K, partly from measurement. The gases and the solid's free atoms are in each method, in Gaussians, with rev-vdW-DF2's vibrations. The atoms condense by their elements' measured enthalpies of sublimation (CRC Handbook, 2000), and a compound forms from its elements in rev-vdW-DF2. It has no spin–orbit coupling, whose lowering of a heavy atom would put deposition further downhill. No rate or simulation uses it. Against the tabulated enthalpies of 12 reductions of gaseous halides and oxides by H₂, the mean absolute error was 0.46 eV (20% of the mean size) in ωB97M-V, 0.55 (23%) in ωB97M(2) and 0.35 (15%) in CCSD(T). So ωB97M-V missed our pass mark (0.5 eV and 15%). On the 26 reactions by which the slabs' methods were checked, the mean absolute error was 0.72 eV (21% of the mean size) in ωB97M-V, 0.85 (25%) in ωB97M(2) and 0.32 (9.4%) in CCSD(T). On the 3 that burn ligands, the mean absolute error was 1.68 eV (2.7% of the mean size) in ωB97M-V, 1.68 (2.7%) in ωB97M(2) and 0.32 (2.1%) in CCSD(T) (on the 1 that gave a value). No scored case had Rh or Ir.", "enthalpy_at_25_°C_eV": {"CCSD(T)": 2.99, "ωB97M-V": 2.51, "ωB97M(2)": 3.52}}}, "doses": [{"dose": "Ru(dmbd)(CO)3", "sum": "Ru(dmbd)(CO)3(g) → Ru(s) + CH3C(C)CCH* + 3 CO(g) + 5/2 H2(g) + CH*", "steps": [{"step": "Ru(dmbd)(CO)3(g) → Ru(dmbd)(CO)3*", "rev-vdW-DF2": [-3.77, 0.0, 3.7, 3.7, 3.6], "r²SCAN+rVV10": [-4.39, 0.0, 3.7, 3.7, 3.6], "optB88-vdW": [-3.63, 0.0, 3.7, 3.7, 3.6], "RPBE": [-0.92, 0.0, 3.7, 3.7, 3.6]}, {"step": "Ru(dmbd)(CO)3* → Ru(CH3C(CH)C(CH2)CH3)(CO)3* + H*", "note": "Its top is the highest of several saddles.", "rev-vdW-DF2": [-0.33, 0.28, 12.8, 12.9, 13.0], "r²SCAN+rVV10": [-0.41, 0.17, 13.0, 13.1, 13.1], "optB88-vdW": [-0.18, 0.41, 11.4, 11.7, 12.0], "RPBE": [-0.36, 0.57, 9.6, 10.3, 10.8], "bonds_at_the_saddle": "C–H 1.59 Å", "log10_prefactor": 15.3}, {"step": "Ru(CH3C(CH)C(CH2)CH3)(CO)3* → Ru(CO)3* + CH3C(CH)C(CH2)CH3*", "rev-vdW-DF2": [-0.63, 0.07, 11.8, 12.0, 12.1], "r²SCAN+rVV10": [-0.69, 0.11, 11.4, 11.6, 11.8], "optB88-vdW": [-0.53, 0.0, 12.7, 12.7, 12.7], "RPBE": [-0.53, 0.0, 13.0, 13.1, 13.1], "bonds_at_the_saddle": "Ru–C 2.80 Å", "log10_prefactor": 12.6}, {"step": "CH3C(CH)C(CH2)CH3* → CH3C(C)C(CH2)CH3* + H*", "rev-vdW-DF2": [-0.33, 0.25, 11.4, 11.7, 12.0], "r²SCAN+rVV10": [-0.37, 0.25, 11.4, 11.8, 12.0], "optB88-vdW": [-0.31, 0.27, 11.2, 11.6, 11.8], "RPBE": [-0.33, 0.25, 11.4, 11.7, 12.0], "bonds_at_the_saddle": "C–H 1.59 Å", "log10_prefactor": 13.9}, {"step": "CH3C(C)C(CH2)CH3* → CH3C(C)C(CH)CH3* + H*", "rev-vdW-DF2": [-0.56, 0.18, 12.2, 12.4, 12.5], "r²SCAN+rVV10": [-0.62, 0.16, 12.5, 12.6, 12.7], "optB88-vdW": [-0.47, 0.27, 11.3, 11.6, 11.9], "RPBE": [-0.53, 0.21, 11.9, 12.1, 12.3], "bonds_at_the_saddle": "C–H 1.49 Å", "log10_prefactor": 14.0}, {"step": "CH3C(C)C(CH)CH3* → CH3C(C)CCH3* + CH*", "rev-vdW-DF2": [0.05, 0.79, 4.9, 6.4, 7.4], "r²SCAN+rVV10": [-0.07, 0.83, 4.5, 6.0, 7.1], "optB88-vdW": [0.05, 0.81, 4.8, 6.2, 7.3], "RPBE": [0.14, 0.83, 4.5, 6.0, 7.1], "bonds_at_the_saddle": "C–C 1.94 Å", "log10_prefactor": 13.3}, {"step": "Ru(CO)3* → Ru(CO)2* + CO*", "note": "Its top isn't a converged saddle, but is held where a learned potential's was.", "rev-vdW-DF2": [-0.11, 0.21, 11.0, 11.3, 11.6], "r²SCAN+rVV10": [-0.18, 0.24, 10.7, 11.1, 11.4], "optB88-vdW": [-0.08, 0.23, 10.8, 11.2, 11.5], "RPBE": [-0.05, 0.26, 10.4, 10.9, 11.2], "log10_prefactor": 13.2}, {"step": "CH3C(C)CCH3* → CH3C(C)CCH2* + H*", "rev-vdW-DF2": [-0.33, 0.33, 10.5, 10.9, 11.2], "r²SCAN+rVV10": [-0.35, 0.35, 10.2, 10.7, 11.1], "optB88-vdW": [-0.26, 0.41, 9.7, 10.2, 10.7], "RPBE": [-0.22, 0.42, 9.6, 10.2, 10.6], "bonds_at_the_saddle": "C–H 1.55 Å", "log10_prefactor": 13.8}, {"step": "CH3C(C)CCH2* → CH3C(C)CCH* + H*", "rev-vdW-DF2": [-0.32, 0.38, 10.3, 10.9, 11.2], "r²SCAN+rVV10": [-0.39, 0.34, 10.7, 11.2, 11.5], "optB88-vdW": [-0.21, 0.48, 9.3, 10.0, 10.5], "RPBE": [-0.26, 0.42, 9.9, 10.5, 10.9], "bonds_at_the_saddle": "C–H 1.52 Å", "log10_prefactor": 14.2}, {"step": "Ru(CO)2* → Ru(CO)* + CO*", "rev-vdW-DF2": [0.18, 0.41, 9.1, 9.9, 10.5], "r²SCAN+rVV10": [0.25, 0.51, 8.0, 9.0, 9.7], "optB88-vdW": [0.07, 0.33, 10.0, 10.6, 11.1], "RPBE": [-0.23, 0.13, 12.1, 12.4, 12.6], "bonds_at_the_saddle": "Ru–O 3.27 Å", "log10_prefactor": 13.5}, {"step": "Ru(CO)* → Ru* + CO*", "rev-vdW-DF2": [-0.19, 0.27, 10.0, 10.5, 10.9], "r²SCAN+rVV10": [-0.21, 0.27, 9.9, 10.5, 10.8], "optB88-vdW": [-0.22, 0.26, 10.1, 10.5, 10.9], "RPBE": [-0.22, 0.31, 9.6, 10.2, 10.6], "bonds_at_the_saddle": "Ru–C 2.84 Å", "log10_prefactor": 12.9}, {"step": "CO* → CO(g)", "times": "3", "rev-vdW-DF2": [2.03, 2.03, -5.3, -1.7, 0.8], "r²SCAN+rVV10": [2.22, 2.22, -7.3, -3.4, -0.6], "optB88-vdW": [1.99, 1.99, -4.8, -1.3, 1.1], "RPBE": [1.65, 1.65, -1.2, 1.7, 3.7], "log10_prefactor": 16.2}, {"step": "2 H* → H2*, with no saddle by assumption", "times": "5/2", "note": "Many starts of H2* fell apart as they relaxed on the learned potential PET-MAD, so the simulation lets it split and rejoin with no saddle, beside any path that has one. DFT didn't test that.", "reaction_energy_eV": {"rev-vdW-DF2": 0.71, "r²SCAN+rVV10": 0.77, "optB88-vdW": 0.67, "RPBE": 0.66}}, {"step": "H2* → H2(g)", "times": "5/2", "rev-vdW-DF2": [0.52, 0.52, 9.1, 9.9, 10.5], "r²SCAN+rVV10": [0.69, 0.69, 7.3, 8.5, 9.3], "optB88-vdW": [0.44, 0.44, 9.9, 10.6, 11.1], "RPBE": [0.28, 0.28, 11.6, 12.0, 12.3], "log10_prefactor": 14.5}, {"step": "Ru* → Ru(s)", "reaction_energy_eV": {"rev-vdW-DF2": -1.34, "r²SCAN+rVV10": -1.37, "optB88-vdW": -1.26, "RPBE": -1.24}}]}, {"dose": "H2", "sum": "CH3C(C)CCH* + 7/2 H2(g) + CH* → 3 C2H4(g)", "steps": [{"step": "CH3C(C)CCH* → CH3CC* + CHC*", "rev-vdW-DF2": [0.06, 1.25, 0.7, 2.9, 4.5], "r²SCAN+rVV10": [-0.05, 1.25, 0.6, 2.9, 4.5], "optB88-vdW": [0.12, 1.32, 0.0, 2.3, 4.0], "RPBE": [0.09, 1.33, -0.2, 2.2, 3.9], "bonds_at_the_saddle": "C–C 1.92 Å", "log10_prefactor": 13.9}, {"step": "CH3CC* → CH3C* + C*", "rev-vdW-DF2": [-0.33, 0.95, 3.1, 4.8, 6.0], "r²SCAN+rVV10": [-0.43, 0.98, 2.9, 4.6, 5.9], "optB88-vdW": [-0.35, 0.95, 3.2, 4.9, 6.1], "RPBE": [-0.28, 0.96, 3.0, 4.7, 5.9], "bonds_at_the_saddle": "C–C 2.07 Å", "log10_prefactor": 13.2}, {"step": "H2(g) → H2*", "times": "7/2", "rev-vdW-DF2": [-0.52, 0.0, 5.8, 5.7, 5.7], "r²SCAN+rVV10": [-0.69, 0.0, 5.8, 5.7, 5.7], "optB88-vdW": [-0.44, 0.0, 5.8, 5.7, 5.7], "RPBE": [-0.28, 0.0, 5.8, 5.7, 5.7]}, {"step": "CH3C* → CH2C* + H*", "rev-vdW-DF2": [-0.1, 0.47, 8.3, 8.9, 9.4], "r²SCAN+rVV10": [-0.18, 0.42, 8.8, 9.3, 9.8], "optB88-vdW": [-0.01, 0.56, 7.3, 8.1, 8.7], "RPBE": [0.08, 0.64, 6.5, 7.5, 8.2], "bonds_at_the_saddle": "C–H 1.61 Å", "log10_prefactor": 13.1}, {"step": "H2* → 2 H*, with no saddle by assumption", "times": "7/2", "note": "Many starts of H2* fell apart as they relaxed on the learned potential PET-MAD, so the simulation lets it split and rejoin with no saddle, beside any path that has one. DFT didn't test that.", "reaction_energy_eV": {"rev-vdW-DF2": -0.71, "r²SCAN+rVV10": -0.77, "optB88-vdW": -0.67, "RPBE": -0.66}}, {"step": "CH* + C* → CHC*", "rev-vdW-DF2": [0.3, 1.35, -1.4, 1.1, 2.9], "r²SCAN+rVV10": [0.41, 1.48, -2.8, 0.0, 1.9], "optB88-vdW": [0.32, 1.36, -1.5, 1.1, 2.8], "RPBE": [0.26, 1.31, -0.9, 1.5, 3.2], "bonds_at_the_saddle": "C–C 2.12 Å", "log10_prefactor": 13.0}, {"step": "CHC* + H* → CH2C*", "times": "2", "rev-vdW-DF2": [0.1, 0.9, 3.8, 5.4, 6.6], "r²SCAN+rVV10": [0.18, 0.94, 3.3, 5.1, 6.3], "optB88-vdW": [-0.03, 0.91, 3.7, 5.4, 6.6], "RPBE": [-0.05, 0.89, 3.9, 5.6, 6.8], "bonds_at_the_saddle": "C–H 1.48 Å", "log10_prefactor": 13.4}, {"step": "CH2C* + H* → CH2CH*", "times": "3", "rev-vdW-DF2": [0.52, 0.62, 6.5, 7.7, 8.5], "r²SCAN+rVV10": [0.57, 0.66, 6.1, 7.3, 8.2], "optB88-vdW": [0.5, 0.62, 6.5, 7.7, 8.5], "RPBE": [0.49, 0.6, 6.7, 7.8, 8.6], "bonds_at_the_saddle": "C–H 1.52 Å", "log10_prefactor": 13.1}, {"step": "CH2CH* + H* → C2H4*", "times": "3", "rev-vdW-DF2": [0.31, 0.59, 6.7, 7.9, 8.7], "r²SCAN+rVV10": [0.35, 0.62, 6.4, 7.6, 8.4], "optB88-vdW": [0.27, 0.59, 6.7, 7.9, 8.7], "RPBE": [0.28, 0.58, 6.8, 8.0, 8.7], "bonds_at_the_saddle": "C–H 1.57 Å", "log10_prefactor": 13.1}, {"step": "C2H4* → C2H4(g)", "times": "3", "rev-vdW-DF2": [1.45, 1.45, 1.4, 4.1, 6.0], "r²SCAN+rVV10": [1.72, 1.72, -1.5, 1.7, 3.9], "optB88-vdW": [1.28, 1.28, 3.3, 5.6, 7.3], "RPBE": [0.53, 0.53, 11.2, 12.2, 12.9], "log10_prefactor": 16.9}]}]}, "competing_reactions": {"fastest_steps_of_each_reactant_and_ligand": {"Ru(dmbd)(CO)3*": [{"step": "Ru(dmbd)(CO)3* → Ru(CH3C(CH)C(CH2)CH3)(CO)3* + H*", "values": "as above"}, {"step": "Ru(dmbd)(CO)3* → Ru(dmbd)(CO)2* + CO*", "rev-vdW-DF2": [-0.43, 0.2, 10.1, 10.6, 10.9], "r²SCAN+rVV10": [-0.44, 0.17, 10.5, 10.9, 11.1], "optB88-vdW": [-0.41, 0.27, 9.4, 10.0, 10.4], "RPBE": [-0.95, 0.0, 12.6, 12.6, 12.6], "bonds_at_the_saddle": "Ru–C 2.49 Å", "log10_prefactor": 12.4}, {"step": "Ru(dmbd)(CO)3* → Ru(CO)3* + dmbd*", "note": "Its top isn't a converged saddle, but is held where a learned potential's was.", "rev-vdW-DF2": [-0.54, 0.3, 2.7, 4.3], "r²SCAN+rVV10": [-0.63, 1.33, -0.3, 2.1, 3.9], "optB88-vdW": [-0.34, 1.31, -0.1, 2.3, 4.0], "RPBE": [-0.5, 1.12, 1.9, 4.0, 5.4], "log10_prefactor": 13.8}, {"step": "Ru(dmbd)(CO)3* → Ru(dmbd)(CO)3(g)", "rev-vdW-DF2": [3.77, 3.77, -20.1, -13.1, -8.2], "r²SCAN+rVV10": [4.39, 4.39, -26.7, -18.5, -12.8], "optB88-vdW": [3.63, 3.63, -18.7, -11.9, -7.1], "RPBE": [0.92, 0.92, 10.2, 12.0, 13.1], "log10_prefactor": 20.1}], "H2*": [{"step": "H2* → 2 H*", "rev-vdW-DF2": [-0.71, 0.04, 13.0, 13.1, 13.1], "r²SCAN+rVV10": [-0.77, 0.02, 13.0, 13.1, 13.1], "optB88-vdW": [-0.67, 0.05, 13.0, 13.1, 13.1], "RPBE": [-0.66, 0.04, 13.0, 13.1, 13.1], "bonds_at_the_saddle": "H–H 1.18 Å", "log10_prefactor": 13.4}, {"step": "H2* → H2(g)", "values": "as above"}], "dmbd*": [{"step": "dmbd* → CH3C(CH)C(CH2)CH3* + H*", "rev-vdW-DF2": [-0.42, 0.22, 11.9, 12.1, 12.3], "r²SCAN+rVV10": [-0.47, 0.22, 11.8, 12.1, 12.3], "optB88-vdW": [-0.37, 0.27, 11.4, 11.7, 11.9], "RPBE": [-0.39, 0.25, 11.5, 11.8, 12.0], "bonds_at_the_saddle": "C–H 1.56 Å", "log10_prefactor": 14.0}, {"step": "dmbd* → dmbd(g)", "rev-vdW-DF2": [2.54, 2.54, -9.0, -4.2, -0.8], "r²SCAN+rVV10": [2.95, 2.95, -13.4, -7.8, -3.9], "optB88-vdW": [2.28, 2.28, -6.2, -1.9, 1.1], "RPBE": [0.68, 0.68, 10.8, 12.2, 13.1], "log10_prefactor": 18.2}], "CO*": [{"step": "CO* → CO(g)", "values": "as above"}, {"step": "CO* → C* + O*", "rev-vdW-DF2": [-0.25, 2.03, -8.7, -5.1, -2.5], "r²SCAN+rVV10": [-0.44, 2.07, -9.1, -5.4, -2.8], "optB88-vdW": [-0.18, 2.13, -9.8, -5.9, -3.2], "RPBE": [0.21, 2.42, -12.9, -8.5, -5.4], "bonds_at_the_saddle": "C–O 1.77 Å", "log10_prefactor": 12.8}]}, "the_precursor_alone": {"about": "One dose and purge of the precursor on the clean face at 400 °C, in rev-vdW-DF2's simulation.", "gases_given_off_less_taken_up_per_nm2": {"H2(g)": 8.7, "CO(g)": 8.7, "Ru(dmbd)(CO)3(g)": -2.9, "C2H2(g)": 0.25}, "left_on_each_nm2": {"CH3C(C)CCH*": 2.7, "C2*": 1.5, "CH*": 0.096, "CHC*": 0.061}, "one_of_its_routes": "Ru(dmbd)(CO)3(g) → Ru(s) + CH3C(C)CCH* + 1/2 C2H2(g) + 3 CO(g) + 5/2 H2(g)", "steps": [{"step": "Ru(dmbd)(CO)3(g) → Ru(dmbd)(CO)3*", "values": "as above"}, {"step": "Ru(dmbd)(CO)3* → Ru(CH3C(CH)C(CH2)CH3)(CO)3* + H*", "values": "as above"}, {"step": "Ru(CH3C(CH)C(CH2)CH3)(CO)3* → Ru(CO)3* + CH3C(CH)C(CH2)CH3*", "values": "as above"}, {"step": "CH3C(CH)C(CH2)CH3* → CH3C(C)C(CH2)CH3* + H*", "values": "as above"}, {"step": "CH3C(C)C(CH2)CH3* → CH3C(C)C(CH)CH3* + H*", "values": "as above"}, {"step": "CH3C(C)C(CH)CH3* → CH3C(C)CCH3* + CH*", "values": "as above"}, {"step": "Ru(CO)3* → Ru(CO)2* + CO*", "values": "as above"}, {"step": "CH3C(C)CCH3* → CH3C(C)CCH2* + H*", "values": "as above"}, {"step": "CH3C(C)CCH2* → CH3C(C)CCH* + H*", "values": "as above"}, {"step": "Ru(CO)2* → Ru(CO)* + CO*", "values": "as above"}, {"step": "Ru(CO)* → Ru* + CO*", "values": "as above"}, {"step": "CO* → CO(g)", "times": "3", "values": "as above"}, {"step": "2 CH* → C2H2*", "times": "1/2", "rev-vdW-DF2": [0.42, 1.22, -0.2, 2.1, 3.7], "r²SCAN+rVV10": [0.53, 1.34, -1.6, 1.0, 2.7], "optB88-vdW": [0.45, 1.23, -0.4, 2.0, 3.6], "RPBE": [0.38, 1.17, 0.3, 2.5, 4.1], "bonds_at_the_saddle": "C–C 2.09 Å", "log10_prefactor": 12.8}, {"step": "C2H2* → C2H2(g)", "times": "1/2", "rev-vdW-DF2": [3.22, 3.22, -17.1, -11.2, -7.1], "r²SCAN+rVV10": [3.5, 3.5, -20.1, -13.7, -9.2], "optB88-vdW": [3.0, 3.0, -14.8, -9.3, -5.5], "RPBE": [2.42, 2.42, -8.7, -4.2, -1.1], "log10_prefactor": 17.1}, {"step": "2 H* → H2*, with no saddle by assumption", "times": "5/2", "values": "as above"}, {"step": "H2* → H2(g)", "times": "5/2", "values": "as above"}, {"step": "Ru* → Ru(s)", "values": "as above"}]}, "by_thermodynamics": {"about": "Each reactant's most favourable overall reaction by itself or with the film, whatever its rate, among the calculated solids and this network's gases, by rev-vdW-DF2's free energy at 300 °C.", "Ru(dmbd)(CO)3": {"reaction": "Ru(dmbd)(CO)3(g) → Ru(s) + 5 C(s) + 3/2 CO2(g) + 5/2 CH4(g)", "electronic energy, and free energy at 200, 300 and 400 °C with each gas at 1 bar, in eV": {"rev-vdW-DF2": [-3.3, -4.96, -5.27, -5.58], "r²SCAN+rVV10": [-3.36, -5.02, -5.33, -5.63], "optB88-vdW": [-3.24, -4.9, -5.21, -5.51], "RPBE": [-2.76, -4.42, -4.73, -5.03]}, "agreement": "The functionals agree on the sign at 300 °C, where they differ by up to 0.60 eV, or 12% of its mean size."}, "H2": "none"}, "decomposition_in_the_gas": {"method": "Single points in Gaussian bases in our DFT code, on PBE0-D3(BJ) structures, for the single steps that a search with the learned potential OrbMol-v2 found likeliest. Saddles have transition-state theory's rates, and bonds that break without one a ceiling, from rejoining at every collision. The rates are for 10 Pa of the vapour in 100 Pa of N2, and are forward ones alone, so less is lost where the products rejoin. Surfaces, chains and routes of several steps aren't counted, and can be far faster. Against 5 measured rates of silanes' and aluminium alkyls' eliminations at high pressure, the rates were off by a mean factor of 18.1 in ωB97M-V, 19.8 in PBE0-D3(BJ) and 86.0 in r²SCAN-D4. As free-energy barriers, in ωB97M-V, 8 differences between them of over 0.2 eV (0.68 on average) were 29% off, and 100% had the right sign. So ωB97M-V missed our pass mark (tenfold, with differences under 50% off and 85% right in sign). No transition metal's rate was checked, nor the slowing at low pressure. These rates aren't in the simulation.", "Ru(dmbd)(CO)3": {"fastest_at_400_°C": "Ru(dmbd)(CO)3 → Ru(dmbd)(CO)2 + CO", "log10 of a ceiling on the calculated channels' forward rate per second at 200, 300 and 400 °C": {"ωB97M-V": [0.7, 3.8, 5.8], "PBE0-D3(BJ)": [-1.4, 2.1, 4.5], "r²SCAN-D4": [-1.9, 1.7, 4.2], "ωB97M(2)": [-1.0, 2.4, 4.8], "CCSD(T)": [0.2, 3.4, 5.5]}}, "H2": {"fastest_at_400_°C": "H2 → 2 H", "log10 of a ceiling on the calculated channels' forward rate per second at 200, 300 and 400 °C": {"ωB97M-V": [-39.8, -31.6, -25.8], "PBE0-D3(BJ)": [-38.0, -30.1, -24.5], "r²SCAN-D4": [-39.4, -31.3, -25.6], "ωB97M(2)": [-39.8, -31.6, -25.8], "CCSD(T)": [-40.2, -31.9, -26.1]}}}}, "simulated_growth": {"about": "Simulated every 25 °C. Growth is the metal's atoms a nm² in the last cycle, and counts from 0.15. It's unlimited, as in chemical vapour deposition, if it's over 30 or if a dose of the precursor by itself still deposits over a quarter as much after 200 to 1,900 s of it, on the shared steps, which lack any traps or routes that this cycle's add. That deposit may then still be changing, by tenfold or more. What one reactant deposits otherwise is named at about that share, and etching is a net loss of the metal. Such rates assume an endless supply of gas. Self-limited growth needn't be saturated, since the cycle may clear the residues that stop a reactant by itself. A window is where growth is self-limited, the metal's share of the deposit is within 9 at.% of the film's, the precursor doesn't go on depositing with its residues, and no foreign solid is named. One is named only if it's favoured at the end of every dose (in unlimited growth, of the precursor's), among the elements and the incomplete set of compounds, nearly all binary, that were calculated. The face also has to hold over one atom a nm² of each of its foreign elements, even if only in whole ligands, so a solid may be favoured within a window too. Of several, the one that gains most for each of its atoms is named, though another may be more stable. All four functionals put every checked deposition from a halide, a carbonyl or RuO4 too far uphill, by about half of its enthalpy's mean size, so a lack of growth, or etching, may be false even where they agree.", "doubt": "The precursor's carbon has no sink in the model's main runs, so any that stays shuts the face, and limits the growth by assumption. A lack of deposition by the precursor alone, or a window's upper end, is therefore no sign that it's stable. In the other limit, if its carbon can also become graphite with no barrier, which may be too easy, the precursor alone first goes on depositing at 275 °C in rev-vdW-DF2. Only bare C atoms and chains become graphite, so any other fragments can jam the face, and delay that by over 100 K.", "rev-vdW-DF2": {"outcomes": {"50 to 200 °C": "no growth of Ru, with solid C favoured", "225 to 650 °C": "self-limited growth, with solid C favoured"}, "°C": [100, 150, 200, 250, 300, 350, 400], "Ru in a cycle": [0, 0, 0.1, 0.91, 1.3, 1.7, 2.0], "Ru from the precursor alone, with no sink for its carbon": [0.0057, 0, 0, 0, 0, 0, 0.035], "the same if its residues can form solids": [0.0057, 0, 0, 0, 0, 0, 0.06], "Ru from the precursor alone, if its residues can form solids, and its carbon graphite, with no barrier": [0.013, 0, 0, 0.0069, 3.7, 5.2, 38], "C left in broken ligands by its first dose": [9.9, 16, 17, 18, 17, 17, 17], "at_200_°C_where_the_cycles_give_no_growth": {"left_on_each_nm2": {"CH3C(C)CCH*": 3.0, "CH*": 1.6, "CHC*": 0.17}, "most_limiting_step": "CH3C(C)CCH2* → CH3CC* + CH2C*, in the dose and purge of H2. Its barrier on the bare face is 0.90 eV. Made ten times faster both ways, it raises the growth a few cycles later from 0.1 to 0.43, the most of 25 tried that pile up no residue. Over the last 20 of 200 more cycles the mean growth is 0.44 with that haste, and 0.1 without."}}, "r²SCAN+rVV10": {"outcomes": {"50 to 200 °C": "no growth of Ru, with solid C favoured", "225 to 275 °C": "self-limited growth, with solid C favoured", "300 to 500 °C": "self-limited growth", "525 to 650 °C": "self-limited growth; the precursor by itself deposits more if its residues can form RuC (which is unstable to its elements at 300 °C, and so stands for an impure film)"}, "°C": [100, 150, 200, 250, 300, 350, 400], "Ru in a cycle": [0.0065, 0, 0.14, 1.3, 2.2, 2.5, 2.6], "Ru from the precursor alone, with no sink for its carbon": [0.008, 0, 0, 0, 0, 0, 0.0066], "Ru from the precursor alone, if its residues can form solids, and its carbon graphite, with no barrier": [0.0092, 0, 0, 0, 3.7, 4.0, 9.9], "still_changing_in_the_last_cycle": "125 °C", "C left in broken ligands by its first dose": [10, 12, 18, 18, 18, 17, 17], "at_200_°C_where_the_cycles_give_no_growth": {"left_on_each_nm2": {"CH3C(C)CCH*": 3.0, "H*": 1.5, "CH*": 1.4, "CH3CC*": 0.2}, "most_limiting_step": "CH3* + H* → CH4*, in the dose and purge of H2. Its barrier on the bare face is 1.28 eV. Made ten times faster both ways, it raises the growth a few cycles later from 0.14 to 2, the most of 21 tried that pile up no residue. Over the last 20 of 200 more cycles the mean growth is 2 with that haste, and 0.14 without."}}, "optB88-vdW": {"outcomes": {"50 to 175 °C": "no growth of Ru, with solid C favoured", "200 to 450 °C": "self-limited growth, with solid C favoured", "475 to 650 °C": "self-limited growth, with solid C favoured; the precursor by itself deposits more if its residues can form RuC (which is unstable to its elements at 300 °C, and so stands for an impure film)"}, "°C": [100, 150, 200, 250, 300, 350, 400], "Ru in a cycle": [0, 0, 0.51, 1.1, 1.9, 2.4, 2.4], "Ru from the precursor alone, with no sink for its carbon": [0, 0, 0, 0, 0, 0.011, 0.17], "the same if its residues can form solids": [0, 0, 0, 0, 0, 0.012, 0.24], "Ru from the precursor alone, if its residues can form solids, and its carbon graphite, with no barrier": [0, 0, 0, 0, 3.6, 4.8, 28], "still_changing_in_the_last_cycle": "175 °C", "C left in broken ligands by its first dose": [10, 17, 17, 17, 17, 17, 17], "at_175_°C_where_the_cycles_give_no_growth": {"left_on_each_nm2": {"CH3C(C)CCH*": 3.6, "CH*": 0.19}, "most_limiting_step": "CH3C(C)CCH2* → CH3CC* + CH2C*, in the dose and purge of H2. Its barrier on the bare face is 0.92 eV. Made ten times faster both ways, it raises the growth a few cycles later from 0.0077 to 0.32, the most of 21 tried that pile up no residue. Over the last 20 of 200 more cycles the mean growth is 0.33 with that haste, and 0.0021 without."}}, "RPBE": {"outcomes": {"50 to 200 °C": "no growth of Ru, with solid C favoured", "225 to 625 °C": "self-limited growth, with solid C favoured", "650 °C": "self-limited growth"}, "°C": [100, 150, 200, 250, 300, 350, 400], "Ru in a cycle": [0, 0.053, 0.11, 0.34, 0.4, 0.24, 0.23], "Ru from the precursor alone, with no sink for its carbon": [0, 0, 0, 0, 0, 0, 0], "Ru from the precursor alone, if its residues can form solids, and its carbon graphite, with no barrier": [0, 0, 0.59, 4.9, 51, 190, 560], "C left in broken ligands by its first dose": [6.9, 11, 12, 11, 8.9, 5.8, 4.1], "at_200_°C_where_the_cycles_give_no_growth": {"left_on_each_nm2": {"C*": 3.9}, "most_limiting_step": "CH2CH* + H* → C2H4*, in the dose and purge of H2. Its barrier on the bare face is 0.58 eV. Made ten times faster both ways, it raises the growth a few cycles later from 0.11 to 0.41, the most of 21 tried that pile up no residue. Over the last 20 of 200 more cycles the mean growth is 0.41 with that haste, and 0.11 without."}}, "rev-vdW-DF2, if every adsorbate crowds every other": {"50 to 250 °C": "no growth of Ru, with solid C favoured", "275 to 425 °C": "self-limited growth, with solid C favoured", "450 °C": "self-limited growth, with solid C favoured; the precursor by itself deposits more if its residues can form RuC (which is unstable to its elements at 300 °C, and so stands for an impure film)", "475 to 650 °C": "unlimited growth, with solid C favoured; the precursor by itself deposits more if its residues can form RuC (which is unstable to its elements at 300 °C, and so stands for an impure film)"}}, "one_simulated_cycle": {"about": "Cycle 5 of rev-vdW-DF2's simulation at 325 °C, on each nm². Only the largest amounts are given.", "doses": [{"dose": "Ru(dmbd)(CO)3", "gases_given_off_less_taken_up": {"CO(g)": 4.6, "H2(g)": 3.3, "Ru(dmbd)(CO)3(g)": -1.6, "C2H2(g)": 0.25}, "left_after_its_purge": {"CH3C(C)CCH*": 2.0, "C2*": 1.9, "CH*": 0.85, "CHC*": 0.68}}, {"dose": "H2", "gases_given_off_less_taken_up": {"H2(g)": -7.5, "CH4(g)": 2.9, "C2H4(g)": 2.9, "CH3CHCH2(g)": 0.054}, "left_after_its_purge": {"C*": 1.8, "C2*": 1.8, "CHC*": 0.65, "CH*": 0.33}}]}, "simulated_window_up_to_400_°C": {"rev-vdW-DF2": "none", "r²SCAN+rVV10": "300 to 400 °C", "optB88-vdW": "none", "RPBE": "none", "agreement": "The functionals disagree on whether there is one.", "rev-vdW-DF2, if every adsorbate crowds every other": "none", "what the precursor's own deposition leaves of each window if its carbon can also become graphite with no barrier": {"r²SCAN+rVV10": "none"}, "self-limited growth, without the window's other conditions": {"rev-vdW-DF2": "225 to 400 °C", "r²SCAN+rVV10": "225 to 400 °C", "optB88-vdW": "200 to 400 °C", "RPBE": "225 to 400 °C"}}}